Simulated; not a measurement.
{"film": "amorphous In–Ga–Sn oxide (In:Ga:Sn = 4:1:1)", "defect": "an oxygen vacancy", "method": "Plane-wave PAW DFT in our DFT code, at the one k-point (¼, ¼, ¼) and at the film's own fixed lattice. r²SCAN found the structures, with the middle of a smooth cutoff at 330 eV in the searches and then at 540 eV. HSE06, DD-PBE0 and HISS are single points at those structures, at 510 eV. DD-PBE0 has 1/ε∞ = 0.254 of exact exchange, by the film's calculated ε∞, and HISS is a double range-separated hybrid. An even number of electrons was relaxed without spin, and then tested for a lower magnetic state in r²SCAN, but in the hybrids only at saddles with a narrow gap. \"HSE06, relaxed\" is no single point, but has each structure converged again in HSE06. At each charge DFT relaxed starting structures about the site, and for a full shell that stayed there a learned potential proposed more. The lowest form at the site was taken, which needn't be the lowest in the cell. Where hops were searched, it then settled, step by step, into any lower minimum that it reaches with its electrons kept, either over less than 0.2 eV or, if that minimum is no hop away, by a way no higher than its lowest hop. Values are for the settled form unless they say otherwise. A vacancy lies at that O site of the perfect film which is left over when all O are matched to those by the least movement, so it can move while trapped electrons stay on some of the same metals. An ionised one often settles at another site, and its main level then includes that move. Annealing, which wasn't done, would let an ionised one find lower sites and the glass close up further about it, and so raise its levels. Where no other start held two electrons, some moved metals or an O by 1 to 3 Å to make room for them, and how fast such a form arises is unknown. A formation energy has the Fermi level at the conduction edge, counts O from ½O₂ and H from ½H₂ at rest, and has Kumagai and Oba's correction for a charge's images. A level (q/q′) is the Fermi level at which those charges tie. Levels are counted from the same method's conduction edge in the perfect cell, with its atoms at rest, so a negative one is in the gap and a positive one in the band. A hop moves an O or H by over 1.5 Å to another site, or changes what an H is bonded to. It keeps any trapped electrons at every minimum and saddle on its way, and in r²SCAN has a barrier back of at least 0.15 eV. Its barrier is r²SCAN's highest saddle over the start, with no zero-point energy or correction for images. Where it has several, those within 0.1 eV of that one were tested too, and some lower ones, as where its prefactor is large. Its rate adds the waiting time over any of them that lengthens the wait by a quarter or more in some method. An untested one may still be the slowest. A rate is along that one way, and counts no time in any minimum but the start. A hop's end may fall further. A single hop may be undone, so these aren't the activation energies of diffusion. Rates are from harmonic transition-state theory with quantum modes and no thermal expansion, times Skodje and Truhlar's tunnelling factor for a parabolic barrier. A prefactor is one saddle's rate divided by exp(−barrier/kT), so it includes the zero-point energy, which the barrier leaves out. Every method's rate has r²SCAN's prefactor, in which any other mode within 15 cm⁻¹ of zero counts as 15. A site that has no such form, as one that traps nothing, has no value. A hop is a site's lowest of its sort in r²SCAN, even where the defect would sooner ionise. A site has no value where none of that sort was converged, and may have none where its search suggests a lower one, so those that have one needn't be typical. Nor has it one in a method in which the hop is shallow, with a filled level at its start or a counted saddle over the conduction edge or within 0.3 eV of it. Two sites of a cell that give the same values, as where they lead to one form, count once. Each quantity is over the sites that have it in all the methods shown, and a method that lacks over a fifth of its sites isn't shown. Sites are grouped by the metals about the vacant site, the hydroxyl's O or the hydride, and for a level about the O that was taken out.", "film's_making": "The film is modelled by 6 cubic and periodic cells of 155 atoms, with no surface and no hydrogen of their own. They're fully oxidised (In at +3, Ga at +3, Sn at +4), so no cation dopes them, and they have no carriers. A learned potential cooled each from a melt, at 30 K/ps from 1,900 to 700 K, at no pressure. Its cations began mixed at random, and cells so small can't show whether they would separate. r²SCAN relaxed the cells to zero pressure, though a cube keeps a shear stress, mostly of 1 to 2 GPa, and aged them: it put a vacancy (neutral, and +2) or a proton at each O, or a hydride beside each metal atom, relaxed, undid that and relaxed again, and kept forms that were over 0.04 eV lower with no O–O or metal–metal bond. A wider search can still find lower ones. A sputtered or ALD film isn't made so, and its structure may differ.", "known_errors": {"levels": "A random sample of defects was repeated, across some tens of amorphous oxides of In or Sn with various other cations. At the same structures, 34 r²SCAN levels differed in VASP by 0.03 eV, and 70 formation energies by 0.05 (root mean squares; 2 and 4% of the gap). From each method's conduction edge, 136 levels lay on average 0.53 eV higher in r²SCAN than in the RPA with G₀W₀'s edge, and 0.38 higher in HSE06 (20 and 14% of G₀W₀'s gap). DD-PBE0's and HISS's differed from the RPA's by 2 and 4% of it (root mean squares), though their gaps are 19 and 23% wider. None of those was a one-electron level, or that of a hydroxyl's own search. The following tests are of the same methods in amorphous In–Ga–Zn oxides, and not in this film. At 34 sites r²SCAN's search was repeated with twice the effort and another seed. Of their 60 forms, 49 kept their energy within 0.05 eV. Seven came out lower, by up to 0.4 eV (about 30% of r²SCAN's gap), and four higher, by up to 0.75. Forms in five compositions were relaxed again in cells eight times as large, in r²SCAN at the lower cutoff and with no new search. Some bare vacancies then gave their electrons to the band, and fell by 0.4 to 1.5 eV (30% of r²SCAN's gap or more), so the small cell can hold forms that a film wouldn't. They were all three neutral ones whose filled level lay within 0.3 eV of the conduction edge, three of 13 from there to 0.7, and seven of nine at +1 within 0.6, but none of 13 deeper forms. With electrons kept at the defect, 39 levels moved by 0.05 eV (root mean square; 4% of that gap), and 81 formation energies by 0.06, but 20 others, in which more than five atoms move over 0.5 Å, by 0.18 (15%). Where the ionised vacancy barely stays at its site, how far it settles depends on the search. ", "hops": "A random sample of defects was repeated, across some tens of amorphous oxides of In or Sn with various other cations. At the same structures, 55 r²SCAN barriers differed in VASP by 0.04 eV (root mean square; 5% of their mean). Against the RPA at the same structures, 227 barriers differed by 14% of their mean in r²SCAN, 8% in HSE06, 7% in DD-PBE0 and 18% in HISS (root mean squares). On average r²SCAN's were 7% lower, and HISS's 7% higher. The following tests are of the same methods in amorphous In–Ga–Zn oxides, and not in this film. At 34 sites r²SCAN's search was repeated with twice the effort and another seed. Of their 50 lowest barriers, 37 stayed within 0.05 eV. The rest moved by a median of 24%, and three several-fold, mostly as the defect began in another form. At the full cutoff and with opposite finite differences, 12 hops' r²SCAN prefactors moved by 0.08 of a decade (root mean square; 20%), but the harmonic approximation itself wasn't tested. Converged again in cells eight times as large, in r²SCAN at the lower cutoff, 61 barriers moved by 0.10 eV (root mean square; 12% of their mean), and most where the defect rearranges the film widely. Nine more had saddles whose filled level lay over r²SCAN's conduction edge or within 0.3 eV of it, and at least four of those ionised. Even with their electrons kept at the defect, the nine fell by 25% on average (17% in HSE06 at those structures), and two by over 75%. "}, "lab_check": {"levels": "Nothing that this method gives for defects in this film has been checked against measurements. Against six measured amorphous oxides with Sn or Mg, HSE06's gaps were on average 31% too narrow, and HISS's and DD-PBE0's 12 and 15% off (root mean squares). What follows is of the same method in oxides of In, Ga and Zn alone. We found no measured thermodynamic level or formation energy of this defect in an amorphous film, so those and their trends with composition are unchecked. In crystalline ZnO, each method makes the vacancy deep, with no stable +1 charge, as is observed. Its filled level's depth there was 32% (1.0 eV) less than its absorption peak's energy in HSE06, which misses our bar of 0.8 eV, and 9 to 11% less in DD-PBE0 and HISS. With no bar set, 53 neutral vacancies' filled levels in amorphous InGaZnO₄ were compared with the mean optical depths of states in two sorts of transistor, which were put down to vacancies only by comparison with DFT. On average HSE06's were 17 and 31% too shallow, DD-PBE0's 36 and 13% too deep, and HISS's within 15%. HSE06's gap of amorphous InGaZnO₄ is 21% under measured ones, and DD-PBE0's and HISS's are 8 to 9% over.", "hops": "Nothing that this method gives for defects in this film has been checked against measurements. Against six measured amorphous oxides with Sn or Mg, HSE06's gaps were on average 31% too narrow, and HISS's and DD-PBE0's 12 and 15% off (root mean squares). What follows is of the same method in oxides of In, Ga and Zn alone. We found no measured barrier or rate that is known to be this defect's, so these values are unchecked. Models of films' anneals and transistors' drift that were built on like calculations have missed their tests against measurements."}, "density_g/cm³": 6.61, "sites": "24 in 6 cells, each chosen at random, apart from its cell's others", "of_which_are_in_a_lower_form_of_their_cell,_to_which_the_defect_led,_and_needn't_be_typical": 2, "mean_gap_eV": {"r²SCAN": 1.19, "HSE06": 2.17, "DD-PBE0": 2.9, "HISS": 3.13, "HSE06, relaxed": 2.25}, "sites_that_trap_no_further_electrons_in_r²SCAN,_which_alone_searched_them": 2, "other_sites_by_their_stable_charge_at_the_conduction_edge,_before_any_hop": {"r²SCAN": {"+2": 20, "0": 2}, "HSE06": {"+2": 19, "0": 3}, "DD-PBE0": {"+2": 17, "0": 5}, "HISS": {"+2": 17, "0": 5}, "HSE06, relaxed": {"+2": 19, "0": 3}}, "sites_whose_lowest_way_out_found_in_r²SCAN_is_to_ionise,_by_charge": {"0": 21}, "the level (+2/0) from the conduction edge, in eV": {"sites": 22, "mean": {"r²SCAN": 0.67, "HSE06": 0.54, "DD-PBE0": 0.23, "HISS": 0.25, "HSE06, relaxed": 0.49}, "standard_deviation": {"r²SCAN": 0.48, "HSE06": 0.48, "DD-PBE0": 0.48, "HISS": 0.5, "HSE06, relaxed": 0.47}, "least": {"r²SCAN": -0.31, "HSE06": -0.41, "DD-PBE0": -0.73, "HISS": -0.72, "HSE06, relaxed": -0.46}, "most": {"r²SCAN": 1.49, "HSE06": 1.35, "DD-PBE0": 1.04, "HISS": 1.16, "HSE06, relaxed": 1.32}, "HSE06's_mean_by_the_metals": {"In2Ga": "0.37 at 3 sites", "In2Sn": "0.28 at 3 sites", "In3": "0.64 at 4 sites", "In3Ga": "0.66 at 3 sites", "In3Sn": "0.48 at 3 sites"}, "note": "It leaves out the 2 at which r²SCAN traps nothing, and so is probably too deep for the film as a whole. At 9 of those 22 sites it rests on a form that is shallow in r²SCAN, with a filled level over the conduction edge or within 0.3 eV of it, and half or more of such forms ionised in a larger cell of an In–Ga–Zn oxide."}, "the level (+2/0) from the conduction edge once each charge has made the most downhill of its lowest few hops, if any, in eV": {"sites": 21, "mean": {"r²SCAN": 0.95, "HSE06": 0.81, "DD-PBE0": 0.49, "HISS": 0.51, "HSE06, relaxed": 0.76}, "standard_deviation": {"r²SCAN": 0.42, "HSE06": 0.45, "DD-PBE0": 0.45, "HISS": 0.5, "HSE06, relaxed": 0.45}, "least": {"r²SCAN": 0.13, "HSE06": -0.08, "DD-PBE0": -0.4, "HISS": -0.48, "HSE06, relaxed": -0.12}, "most": {"r²SCAN": 1.56, "HSE06": 1.5, "DD-PBE0": 1.2, "HISS": 1.32, "HSE06, relaxed": 1.49}, "HSE06's_mean_by_the_metals": {"In2Ga": "0.65 at 3 sites", "In2Sn": "0.65 at 3 sites", "In3": "0.86 at 3 sites", "In3Ga": "1.01 at 3 sites", "In3Sn": "0.88 at 3 sites"}, "note": "It leaves out the 2 at which r²SCAN traps nothing, and so is probably too deep for the film as a whole. At 8 of those 21 sites it rests on a form that is shallow in r²SCAN, with a filled level over the conduction edge or within 0.3 eV of it, and half or more of such forms ionised in a larger cell of an In–Ga–Zn oxide."}, "the level (+2/0) from the conduction edge with both charges at the chosen site, before any settling elsewhere, in eV": {"sites": 22, "mean": {"r²SCAN": 0.42, "HSE06": 0.29, "DD-PBE0": -0.03, "HISS": -0.02, "HSE06, relaxed": 0.24}, "standard_deviation": {"r²SCAN": 0.3, "HSE06": 0.29, "DD-PBE0": 0.29, "HISS": 0.32, "HSE06, relaxed": 0.29}, "least": {"r²SCAN": -0.31, "HSE06": -0.38, "DD-PBE0": -0.71, "HISS": -0.69, "HSE06, relaxed": -0.44}, "most": {"r²SCAN": 0.81, "HSE06": 0.68, "DD-PBE0": 0.37, "HISS": 0.46, "HSE06, relaxed": 0.64}, "HSE06's_mean_by_the_metals": {"In2Ga": "0.07 at 3 sites", "In2Sn": "0.25 at 3 sites", "In3": "0.51 at 4 sites", "In3Ga": "0.35 at 3 sites", "In3Sn": "0.12 at 3 sites"}, "note": "It leaves out the 2 at which r²SCAN traps nothing, and so is probably too deep for the film as a whole. At 9 of those 22 sites it rests on a form that is shallow in r²SCAN, with a filled level over the conduction edge or within 0.3 eV of it, and half or more of such forms ionised in a larger cell of an In–Ga–Zn oxide."}, "the formation energy at charge +2, in eV": {"sites": 24, "mean": {"r²SCAN": 2.21, "HSE06": 2.25, "DD-PBE0": 2.91, "HISS": 3.31, "HSE06, relaxed": 2.34}, "standard_deviation": {"r²SCAN": 0.77, "HSE06": 0.76, "DD-PBE0": 0.76, "HISS": 0.81, "HSE06, relaxed": 0.75}, "least": {"r²SCAN": 1.1, "HSE06": 1.04, "DD-PBE0": 1.69, "HISS": 1.85, "HSE06, relaxed": 1.09}, "most": {"r²SCAN": 3.78, "HSE06": 3.74, "DD-PBE0": 4.4, "HISS": 4.93, "HSE06, relaxed": 3.76}, "HSE06's_mean_by_the_metals": {"In3": "1.82 at 5 sites", "In3Ga": "2.42 at 4 sites", "In3Sn": "2.39 at 4 sites", "InGaSn": "1.95 at 3 sites"}}, "the formation energy at charge 0, in eV": {"sites": 22, "mean": {"r²SCAN": 3.58, "HSE06": 3.36, "DD-PBE0": 3.39, "HISS": 3.83, "HSE06, relaxed": 3.35}, "standard_deviation": {"r²SCAN": 0.48, "HSE06": 0.47, "DD-PBE0": 0.47, "HISS": 0.51, "HSE06, relaxed": 0.46}, "least": {"r²SCAN": 2.15, "HSE06": 1.95, "DD-PBE0": 1.96, "HISS": 2.35, "HSE06, relaxed": 1.96}, "most": {"r²SCAN": 4.13, "HSE06": 3.95, "DD-PBE0": 4.0, "HISS": 4.55, "HSE06, relaxed": 3.93}, "HSE06's_mean_by_the_metals": {"In2Ga": "3.39 at 3 sites", "In2Sn": "2.94 at 3 sites", "In3": "3.40 at 4 sites", "In3Ga": "3.84 at 3 sites", "In3Sn": "3.30 at 3 sites"}, "note": "At 9 of those 22 sites it rests on a form that is shallow in r²SCAN, with a filled level over the conduction edge or within 0.3 eV of it, and half or more of such forms ionised in a larger cell of an In–Ga–Zn oxide."}, "the trapped electrons' Kohn–Sham level, where it's the highest filled one, at charge 0, from the conduction edge, in eV": {"sites": 22, "mean": {"r²SCAN": -0.43, "HSE06": -0.91, "DD-PBE0": -1.58, "HISS": -1.39, "HSE06, relaxed": -1.08}, "standard_deviation": {"r²SCAN": 0.31, "HSE06": 0.4, "DD-PBE0": 0.42, "HISS": 0.5, "HSE06, relaxed": 0.33}, "least": {"r²SCAN": -0.93, "HSE06": -1.55, "DD-PBE0": -2.24, "HISS": -2.15, "HSE06, relaxed": -1.69}, "most": {"r²SCAN": 0.1, "HSE06": -0.2, "DD-PBE0": -0.82, "HISS": -0.47, "HSE06, relaxed": -0.51}, "HSE06's_mean_by_the_metals": {"In2Ga": "-1.34 at 3 sites", "In2Sn": "-1.09 at 3 sites", "In3": "-0.85 at 4 sites", "In3Ga": "-0.68 at 3 sites", "In3Sn": "-0.78 at 3 sites"}, "note": "It leaves out any site whose level is buried in the valence band in one of these methods, and so may be too shallow. At 9 of those 22 sites it rests on a form that is shallow in r²SCAN, with a filled level over the conduction edge or within 0.3 eV of it, and half or more of such forms ionised in a larger cell of an In–Ga–Zn oxide."}, "the barrier of the lowest hop found at charge +2 (the vacancy moves), in eV": {"sites": 22, "mean": {"r²SCAN": 0.65, "HSE06": 0.7, "DD-PBE0": 0.71, "HISS": 0.8, "HSE06, relaxed": 0.69}, "standard_deviation": {"r²SCAN": 0.33, "HSE06": 0.4, "DD-PBE0": 0.41, "HISS": 0.54, "HSE06, relaxed": 0.4}, "least": {"r²SCAN": 0.26, "HSE06": 0.08, "DD-PBE0": 0.08, "HSE06, relaxed": 0.1}, "most": {"r²SCAN": 1.42, "HSE06": 1.61, "DD-PBE0": 1.62, "HISS": 1.99, "HSE06, relaxed": 1.58}, "HSE06's_mean_by_the_metals": {"In3": "0.96 at 5 sites", "In3Ga": "0.54 at 4 sites", "In3Sn": "0.53 at 4 sites"}}, "log10 of the rate per second of the lowest hop found at charge +2 (the vacancy moves), at 100 °C": {"sites": 22, "mean": {"r²SCAN": 4.4, "HSE06": 3.7, "DD-PBE0": 3.6, "HISS": 2.1, "HSE06, relaxed": 3.8}, "standard_deviation": {"r²SCAN": 4.3, "HSE06": 5.0, "DD-PBE0": 5.1, "HISS": 6.7, "HSE06, relaxed": 5.0}, "note": "At 1 of the 24 sites the hop is too fast for the theory in some method, and the mean takes its formula's rate all the same, up to kT/h."}, "log10 of the rate per second of the lowest hop found at charge +2 (the vacancy moves), at 250 °C": {"sites": 22, "mean": {"r²SCAN": 6.9, "HSE06": 6.4, "DD-PBE0": 6.4, "HISS": 5.3, "HSE06, relaxed": 6.5}, "standard_deviation": {"r²SCAN": 3.0, "HSE06": 3.5, "DD-PBE0": 3.5, "HISS": 4.7, "HSE06, relaxed": 3.5}, "note": "At 1 of the 24 sites the hop is too fast for the theory in some method, and the mean takes its formula's rate all the same, up to kT/h."}, "log10 of the rate per second of the lowest hop found at charge +2 (the vacancy moves), at 400 °C": {"sites": 22, "mean": {"r²SCAN": 8.3, "HSE06": 7.9, "DD-PBE0": 7.9, "HISS": 7.1, "HSE06, relaxed": 7.9}, "standard_deviation": {"r²SCAN": 2.4, "HSE06": 2.7, "DD-PBE0": 2.7, "HISS": 3.5, "HSE06, relaxed": 2.7}, "note": "At 1 of the 24 sites the hop is too fast for the theory in some method, and the mean takes its formula's rate all the same, up to kT/h."}, "the barrier of the lowest hop found at charge 0 (the vacancy moves), in eV": {"sites": 6, "mean": {"DD-PBE0": 1.73}, "standard_deviation": {"DD-PBE0": 0.99}, "least": {"DD-PBE0": 0.49}, "most": {"DD-PBE0": 3.25}, "note": "In r²SCAN the defect would probably ionise first at 5 of them, and the hop is shallow at 3 of them, where a larger cell would probably lower its barrier."}, "log10 of the rate per second of the lowest hop found at charge 0 (the vacancy moves), at 100 °C": {"sites": 6, "mean": {"DD-PBE0": -10.1}, "standard_deviation": {"DD-PBE0": 12.9}}, "log10 of the rate per second of the lowest hop found at charge 0 (the vacancy moves), at 250 °C": {"sites": 6, "mean": {"DD-PBE0": -3.5}, "standard_deviation": {"DD-PBE0": 9.1}}, "log10 of the rate per second of the lowest hop found at charge 0 (the vacancy moves), at 400 °C": {"sites": 6, "mean": {"DD-PBE0": 0.2}, "standard_deviation": {"DD-PBE0": 7.0}}}